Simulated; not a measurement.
{"formula": "LaWO4F", "space_group": "C2/m", "property": "band gap under pressure", "method": {"name": "r²SCAN, from cells of slightly less and more volume with the shape and atoms relaxed, at 0 K", "program": "dft", "known_error": "In our tests of r²SCAN on nine mostly stiff crystals without moments, the gap's dE/d ln V was on average 1.0 eV from the measured one and its dE/dP 7 meV per GPa, though a soft crystal's error per GPa can be many times that."}, "notes": ["The slopes leave out spin–orbit coupling, which can change them.", "The remaining notes are on the crystal's structure and ground state.", "In a wide-gap oxide of Ti, V, Nb, Ta, Mo or W, the gap in r²SCAN is typically 0 to 15% below the measured edge of absorption, by our tests."], "caution": "Some of these results are doubtful; see the notes after them.", "structure": {"cell": {"a": 9.993, "b": 7.692, "c": 7.184, "beta": 107.9}, "sites": [["La", "4i", 0.2053, 0, 0.1124], ["W", "4i", 0.3501, 0, 0.7254], ["F", "4i", 0.0139, 0, 0.826], ["O", "4i", 0.2674, 0, 0.4708], ["O", "4i", 0.4656, 0, 0.2216], ["O", "8j", 0.2039, 0.3187, 0.1583]], "relaxed_in": "r²SCAN", "starting_structure": "a guess, made by putting other elements into a known structure and scaling its cell"}, "values": {"gap_slope_with_pressure_meV_per_GPa": -3.3, "gap_slope_with_log_volume_eV": 0.21, "least_direct_gap_slope_with_log_volume_eV": null, "hydrostatic_bulk_modulus_GPa": 63.4}, "ground_state": {"method": "r²SCAN", "program": "dft", "energy_above_hull_meV_per_atom": 39, "band_gap_eV": 4.87, "band_gap_with_spin_orbit_eV": 4.86, "magnetic_order": "none"}, "notes_on_the_results": {"notes": ["With 2% less and more volume (steps of 0.02 in ln V), and the shape and atoms relaxed, the pressure changes by +1.28 and −1.26 GPa, which is a bulk modulus of 63.4 GPa. Each 1% of volume changes a by 0.41%, b by 0.32% and c by 0.35%, and the angles too.", "The r²SCAN gap changes by −7 meV when squeezed and by +2 meV when stretched, so dE/d ln V is 0.21 eV and dE/dP is −3.3 meV per GPa. The two sides differ, so that slope is rough.", "The least direct gap changes by +23 meV when squeezed and by −14 meV when stretched. Those make no single slope. The squeezed side alone gives a dE/d ln V of −1.13 eV and the stretched side −0.68, and neither counts as a result.", "A slope of under 1 eV in the volume is within the method's error, so even its sign is unsure.", "The remaining notes are on the crystal's structure and ground state.", "The crystal's relaxation moved far from the starting structure."]}, "run_times": {"this_property": ["r²SCAN relaxation in a fixed cell, 9 runs (14 atoms, 144 k-points): from 15 s (4 steps) to 27 s (6 steps) on 16 vCPUs (AMD EPYC), summing to 3.0 min.", "r²SCAN single point with band energies, 3 runs (14 atoms, 45 k-points): from 7 s (bands at 53 k-points) to 8 s (bands at 58 k-points) on 16 vCPUs (AMD EPYC), summing to 22 s.", "Together these used 54 vCPU-minutes."]}}